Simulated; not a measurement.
{"formula": "SrSnO3", "space_group": "Imma", "property": "doping limits", "method": {"name": "r²SCAN supercells of the charged native defects, at one k-point, corrected for their size, and set against HSE06's band edges, with the energies of some that come near setting a limit from a larger supercell of 130 atoms", "program": "VASP 6.6.1, with our DFT code for the band edges and the permittivity, and pydefect 0.10.1 for the correction", "known_error": "Where two crystals' limits differed by 0.75 eV or more, the one with the lower value had reached the higher measured carrier density in 26 of 26 p-type pairs, mostly against three oxides, and 36 of 47 n-type ones, and in wide gaps the limits can be too hopeful by 0.7 eV or more."}, "notes": ["The limits are from vacancies of Sr, Sn and O; interstitial Sr, Sn and O; the antisites O on Sr, O on Sn, Sr on O, Sn on O, Sn on Sr and Sr on Sn. Net charges are in brackets, with any spin. With its electrons paired, each is taken at its usual charges, or, if it has none, at growing charges of both signs, up to one that is too great for it, and beyond 4 only as far as its ions' full charges lead. Unpaired electrons are tried where one of those states has a level for them. A listed state needn't be the defect's stable one anywhere in the gap, and at a high charge may include carriers that the host traps beside it. The supercell has 60 atoms, and its images lie 9.9 Å apart. There, at one mean-value k-point, away from Γ, VASP relaxed 112 defect structures with PBEsol, and then, with r²SCAN, each defect's best at each charge that it held. A relaxation stops, often at its first step in the second functional, once it is predicted to gain under 4 meV more in the first or 8 meV in the second, and that gain is counted. One that runs out of steps may have up to 50 meV left. The size correction (after Kumagai and Oba) uses a static permittivity of 13 to 22 by axis.", "A limit is the Fermi level at which the first of these native defects costs nothing, and says nothing of whether a dopant dissolves or is shallow.", "The remaining notes are on the crystal's structure and ground state.", "The gap in r²SCAN is typically 20 to 30% too narrow, by our tests."], "caution": "Some of these results are doubtful; see the notes after them.", "structure": {"cell": {"a": 5.717, "b": 8.051, "c": 5.763}, "sites": [["Sr", "4e", 0, 0.25, 0.4927], ["Sn", "4a", 0, 0, 0], ["O", "4e", 0, 0.25, 0.9268], ["O", "8g", 0.25, 0.0402, 0.25]], "relaxed_in": "r²SCAN", "starting_structure": "a calculated one from the Materials Project"}, "values": {"host_band_gap_eV": 3.47, "p_type_limit_above_valence_band_eV": 0.94, "n_type_limit_below_conduction_band_eV": -0.92, "growth_for_these_limits": "the best for each doping"}, "ground_state": {"method": "r²SCAN", "program": "our DFT code", "energy_above_hull_meV_per_atom": 0, "magnetic_order": "none"}, "notes_on_the_results": {"notes": ["The perfect crystal gains by a distortion that a defect or a carrier set off in another calculation, so it is probably unstable at 0 K, and these numbers are for the undistorted form.", "Aligned by the mean electrostatic potential, HSE06's valence-band top lies 0.81 eV below r²SCAN's, and its conduction-band bottom 0.08 eV above r²SCAN's, whose gap is 2.58 eV with the supercell's settings. These values leave out spin–orbit coupling, which hardly changes the ground state's gap. The chemical potentials are bounded by the crystal's competing phases, calculated in our DFT code with r²SCAN at 0 K, and by O₂ at 1000 K and 1 bar, with free energies from CODATA and the NIST-JANAF tables. Any lower form of its own formula is ignored.", "With r²SCAN, VASP also relaxed the defects that come within 0.2 eV of setting a limit in a larger supercell, of 130 atoms whose images lie 12.7 Å apart, and corrected them likewise. That changed their energies by −0.03 eV for the O vacancy (2+), +0.05 eV for the Sr vacancy (2−), −0.43 eV for the Sn vacancy (4−) and −0.15 eV for Sr on Sn (2−). The results include those changes, while the structures and the other defects' energies are the first cell's. The first cell alone gave a p-type limit of 0.92 eV and an n-type limit of −1.02 eV. In our tests, doubling the cell once more moved such defects' pinning levels by 0.03 eV on average, either way, and by 0.16 at most.", "p-type limit: 0.94 eV, counted from the valence-band top into the gap. With the Fermi level there, the O vacancy (2+) costs nothing. This is in the growth that favours p-type doping most, with chemical potentials, counted from the elements at 0 K, of −5.01 eV for Sr, −4.08 eV for Sn and −1.10 eV for O, in equilibrium with O₂ gas at 1000 K and 1 bar and solid Sr₃Sn₂O₇ from the Materials Project.", "In that growth, with the Fermi level at the valence-band top, the formation energies, in the order in which the donors would pin it, are −1.88 eV for the O vacancy (2+), −0.52 eV for Sn on Sr (2+), 0.92 eV for Sr on O (4+), 1.84 eV for interstitial Sn (4+), 2.94 eV for Sn on O (4+), 0.82 eV for the O vacancy (+, spin 1/2), 3.47 eV for Sr on O (3+, spin 1/2), 3.59 eV for interstitial Sn (3+, spin 1/2), 2.84 eV for interstitial Sr (2+), 5.53 eV for O on Sn (3+, spin 3/2), 2.05 eV for Sn on Sr (+, spin 1/2), 5.41 eV for interstitial Sn (2+), 5.51 eV for O on Sr (2+), 6.01 eV for Sr on O (2+), 6.24 eV for O on Sn (2+, spin 2), 7.78 eV for Sn on O (2+) and 7.13 eV for O on Sn (+, spin 1/2). For a lower form of interstitial Sr (2+), a lower form of interstitial Sn (4+), a lower form of interstitial Sn (3+, spin 1/2), a lower form of Sr on O (4+), Sn on O (6+), Sn on O (3+) and Sn on O (5+) there is only a rough estimate from PBEsol, by which each would pin the Fermi level later. Around the O vacancy (2+), its 2 nearest Sn (at first 2.06 Å away) move about 0.15 Å outwards.", "n-type limit: −0.92 eV, counted from the conduction-band bottom into the gap, and so inside the band. Only with the Fermi level there would the Sn vacancy (4−) cost nothing. This is in the growth that favours n-type doping most, with chemical potentials, counted from the elements at 0 K, of −2.97 eV for Sr, 0.00 eV for Sn and −3.14 eV for O, in equilibrium with elemental Sn and solid Sr₃Sn₂O₇ from the Materials Project.", "In that growth, with the Fermi level at the conduction-band bottom, the formation energies, in the order in which the acceptors would pin it, are 3.67 eV for the Sn vacancy (4−), 2.08 eV for Sr on Sn (2−), 2.08 eV for the Sr vacancy (2−), 6.10 eV for O on Sr (4−), 3.75 eV for interstitial O (2−), 5.73 eV for the Sn vacancy (3−, spin 1/2), 6.53 eV for O on Sr (3−, spin 1/2), 9.29 eV for O on Sn (4−), 9.49 eV for O on Sn (3−, spin 1/2), 7.43 eV for O on Sr (2−), 4.47 eV for interstitial O (−, spin 1/2), 9.43 eV for Sn on O (2−), 5.32 eV for Sr on Sn (−, spin 1/2), 10.74 eV for O on Sn (2−), 7.93 eV for O on Sr (−, spin 1/2), 8.54 eV for Sn on O (−, spin 1/2) and 12.21 eV for O on Sn (−, spin 1/2). Where a defect costs more at a greater charge, by these energies it never takes that charge with the Fermi level in the gap. For a lower form of interstitial O (2−), O on Sn (6−), Sr on O (2−) and Sr on O (4−) there is only a rough estimate from PBEsol, by which each would pin the Fermi level later. Around the Sn vacancy (4−), its 6 nearest O (at first 2.06 Å away) move about 0.1 Å outwards.", "HSE06 often falls short in a gap this wide. DD-RSH-CAM, a hybrid whose exact exchange follows the crystal's screening in r²SCAN, puts the band edges 4.8 eV apart, by our DFT code and without spin–orbit coupling. In oxides that is often 0.5 eV or more too wide. With its edges in place of HSE06's, the same defects would give a p-type limit of 1.92 eV and an n-type limit of −0.58 eV. In our tests on four oxides and nitrides, published n-type limits lay within about 0.2 eV of DD-RSH-CAM's, and three p-type ones between the two hybrids'.", "O on Sr (4+), O on Sr (+), O on Sr (3+) and O on Sn (4+) are left out, since each doesn't hold that charge here, and takes electrons from the valence band or from distant atoms. Sn on O (4−) and Sn on O (3−) are left out, since each doesn't hold that charge here, and gives electrons to the conduction band or to distant atoms. Whether a defect holds a charge was tested only in PBEsol or r²SCAN, so a state that is left out might be held with the Fermi level between r²SCAN's band edge and HSE06's. The n-type limit lies beyond r²SCAN's own band edge, so such a state could pin the Fermi level sooner. A hole or an electron in a wide orbital that is made of a band's own states is taken to move with that band's edge from r²SCAN to HSE06. The formation energies above include that change, which is 0.81 eV for Sr on Sn (−, spin 1/2). Far inside a band, a charge state that wasn't calculated can form first. So may one that the defect doesn't hold at the band's edge. Such a limit can therefore be too hopeful, by up to about 1 eV.", "Another form of this crystal is 4 meV per atom lower, so this one may be unstable to a distortion that this supercell can't hold."]}, "run_times": {"this_property": ["Our DFT code, r²SCAN single point (10 atoms, 4×4×4 k-mesh): 7 s on 4 vCPUs (AMD EPYC).", "Our DFT code, HSE06 single point with band energies (10 atoms, 4×4×4 k-mesh, bands at 1 k-point): 32 s on 16 vCPUs (AMD EPYC).", "Our DFT code, r²SCAN single point with band energies (10 atoms, 5×5×5 k-mesh, bands at 4 k-points): 8 s on 4 vCPUs (AMD EPYC).", "Our DFT code, r²SCAN DFPT Γ-point phonons, permittivity and Born charges with their ground state (10 atoms, 5×5×5 k-mesh, further k-points of its own for the field's response): 25 s on 16 vCPUs (AMD EPYC).", "pydefect, finite-size charge corrections, 155 runs: 2 to 3 s each on 4 vCPUs, summing to 6.3 min.", "Our DFT code, r²SCAN DFPT permittivity and Born charges with their ground state (10 atoms, 5×5×5 k-mesh, further k-points of its own for the field's response): 14 s on 16 vCPUs (AMD EPYC).", "Our DFT code, RPA@r²SCAN dielectric matrix at one q-point with its ground state (10 atoms, 4 k-points, 1,191 empty bands, 150 eV screening cutoff): 16 s on 16 vCPUs (AMD EPYC).", "Our DFT code, DD-RSH-CAM single point (10 atoms, 4×4×4 k-mesh): 27 s on 16 vCPUs (AMD EPYC).", "Our DFT code, DD-RSH-CAM's screened stand-in single point with band energies (10 atoms, 4×4×4 k-mesh, bands at 1 k-point): 30 s on 16 vCPUs (AMD EPYC).", "Its runs, timed or not, include those on the perfect crystal, and any on an element, but not those behind its hull of competing phases."]}}